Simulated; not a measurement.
{"formula": "Sr3Cu2O4I2", "space_group": "I4/mmm", "property": "Bader charges", "method": {"name": "r²SCAN+U+rVV10 (U = 3 eV on Cu), with Bader's analysis of the density", "program": "our DFT code", "known_error": "In our tests on over 100 crystals, our DFT code's and VASP's mean charges of an element differed by 0.01 e in the median, and by about 0.3 e at most, in perchlorates, where our DFT code's match a calculation with all the electrons."}, "notes": ["A Bader charge is not an oxidation state: in a salt it's usually smaller, and in an alloy it also counts how the atoms share the space.", "Our own script averages the atoms' charges, and gives any maximum of the density on a bond between two like atoms of a non-metal or metalloid to those atoms.", "The values leave out spin–orbit coupling.", "The remaining notes are on the crystal's structure and ground state.", "In our tests on ten oxides and oxychlorides of divalent Cu, the gap in r²SCAN with a U missed measured ones by 0.4 eV on average, and was from 1.0 too narrow to 0.4 too wide.", "With spin–orbit coupling a gap in r²SCAN+U+rVV10 is usually too narrow, so it needn't be nearer the real one than the gap without.", "r²SCAN+U+rVV10 can choose the wrong magnetic order, or give one to a crystal that really has none."], "values": {"mean_charges_e": {"Sr": 1.55, "Cu": 1.01, "O": -1.31, "I": -0.73}, "mean_basin_volumes_Å3": {"Sr": 16.4, "Cu": 11.5, "O": 12.8, "I": 44.0}}, "structure": {"cell": {"a": 3.98, "c": 26.714}, "sites": [["Sr", "2a", 0, 0, 0], ["Sr", "4e", 0, 0, 0.1248], ["Cu", "4e", 0, 0, 0.4359], ["O", "8g", 0, 0.5, 0.0638], ["I", "4e", 0, 0, 0.3096]], "relaxed_in": "r²SCAN+U+rVV10 (U = 3 eV on Cu)", "starting_structure": "a calculated one, made by putting other elements into a structure from the Materials Project or the Crystallography Open Database and relaxing it with the learned potential PET-OMat"}, "ground_state": {"method": "r²SCAN+U+rVV10", "program": "our DFT code", "energy_above_hull_meV_per_atom": 1, "magnetic_order": "antiferromagnetic"}, "run_times": {"this_property": ["Our DFT code, r²SCAN+U+rVV10 single point with Bader charges (22 atoms, 100 k-points, spin-polarised): 57 s on 16 vCPUs (Intel Xeon)."]}}